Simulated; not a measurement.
{"formula": "MgCoGe", "space_group": "P4/nmm", "property": "optical response and colour of a metal", "method": {"name": "r²SCAN", "program": "dft", "known_error": "In our tests on 21 metals, its reflectance near 633 nm missed the measured one by 4 percentage points in the median, but by 19 to 28 in copper, TiN and AuAl₂, and in an earlier test by 38 in VN."}, "notes": ["The spectrum is that of independent particles, without local fields or spin–orbit coupling. The free electrons' damping isn't calculated, but taken as 0.1 eV. The transitions between bands are smeared by 0.1 eV, and their lifetimes, which would smooth peaks and dips, are left out.", "A reflectance is a flat surface's at normal incidence, and the colour is that of its mirror reflection in daylight. They and ε are means over polarisations. The film is free-standing and has that mean ε, and the sunlight is AM1.5G. The sphere is far smaller than the wavelength, and a value for a range is a mean over photon energy. The dip is the lowest clear local minimum from 390 to 750 nm, and its place is only rough.", "These are the figures of the magnetic order that is given, and can change much with that order. The plasma energy and colour can be far off if the moments are false.", "The lowest plasmon is taken as the first energy at which ε₁ rises through zero with an ε₂ under 2, or under 5 if that zero is sharp. The strongest peak of energy loss can lie far higher. Over 8 eV ε₁ often grazes zero, so the plasmon can be many eV wide, and another zero could have counted. Its energy hasn't been tested against measurement."], "caution": "The crystal's structure or ground state is in some doubt; see the notes after the results.", "values": {"unscreened_plasma_energy_of_free_electrons_eV": 4.47, "least_unscreened_plasma_energy_over_polarisations_eV": 4.35, "polarisation_of_plasmon_and_onset": "none, as they are those of the mean ε", "lowest_plasmon_eV": 16.77, "interband_onset_eV": null, "reflectance_percent": {"450 nm": 39, "550 nm": 43, "633 nm": 46, "650 nm": 49}, "permittivity_at_633_nm": {"ε1": -2.0, "ε2": 12}, "dip_in_reflectance": {"wavelength_nm": 420, "reflectance_percent": 36}, "interband_ε2": {"0.5 eV": 27, "0.75 eV": 17, "1 eV": 23, "1.25 eV": 24, "1.5 eV": 20, "2 eV": 12, "3 eV": 8.6, "5 eV": 7.5}, "plasmonic_quality_−ε1/ε2_at_633_nm": 0.16, "colour_CIELAB": {"L*": 71, "a*": 0, "b*": 5, "C*": 5}, "sunlight_absorbed_by_an_opaque_piece_percent": 47, "daylight_through_a_10_nm_film_percent": 37, "width_of_hyperbolic_range_eV": 0.0, "absorption_of_a_small_sphere_in_water_um2_per_um3": {"400 to 700 nm": 18, "700 to 1350 nm": 7.3}, "mean_interband_ε2_from_800_to_2500_nm": 21}, "structure": {"origin_choice": 2, "cell": {"a": 3.857, "c": 6.113}, "sites": [["Mg", "2c", 0.25, 0.25, 0.3185], ["Co", "2a", 0.75, 0.25, 0], ["Ge", "2c", 0.25, 0.25, 0.7758]], "relaxed_in": "r²SCAN", "starting_structure": "a calculated one from the Materials Project"}, "ground_state": {"method": "r²SCAN", "program": "dft", "energy_above_hull_meV_per_atom": 0, "magnetic_order": "antiferromagnetic", "kind_of_order_is_decided_in_this_method": false}, "notes_on_the_results": {"notes": ["The free electrons' plasma energy is 4.47 eV (4.4 across c and 4.7 along c). The mean ε₁ first rises through zero at 1.01 eV, but with an ε₂ of 25 that is too damped to count as a plasmon. The lowest zero that is sharp, or has little loss, is the plasmon at 16.77 eV.", "Up to 8 eV, the mean ε₂ of the transitions between bands has local peaks of 26 at 1.2 eV and 16 at 3.6 eV. It is already over 1 at 0.3 eV, the lowest energy that is looked at, so no onset is given. A clear window, in which it stays under 1 just above the plasmon, is looked for only where the plasmon lies under 5 eV.", "At 633 nm, by axis, ε is −3.3 + 16i across c and 0.54 + 5.3i along c. Depending on the polarisation, it reflects 54% across c and 30% along c, a contrast of 25 points by the unrounded values.", "Between 0.5 and 5 eV, a small sphere of it in water absorbs with its most prominent peak at 2.84 eV, where its cross-section for each volume is 22 μm² per μm³ and ε is 0.25 + 9.7i for the polarisation that absorbs most. By 5 eV that cross-section has risen further, to 64. The sphere's plasmon needs ε₁ near −3.5 and a small ε₂.", "From 1.94 eV to 2.81 eV, ε₁ is negative for one polarisation and positive for another, and that is the widest of several such stretches. But to count as hyperbolic it has to be larger in size than ε₂ in both, and no such range is 0.05 eV wide. Within that stretch it comes nearest at 1.98 eV, where ε is −3.0 + 15i across c and 1.0 + 5.3i along c.", "The remaining notes are on the crystal's structure and ground state.", "An estimate puts this formula's other structure higher. It rests on a stored DFT result in the DFT code's r²SCAN+rVV10, shifted by a fit to the scale of the DFT code's r²SCAN. Only the shift depends on a structure that a learned potential relaxed.", "The magnetic order is undecided, since the lowest states are too close to rank with confidence. DFT often gives a metal weak moments that the real one lacks, so this one's may not be real."]}, "run_times": {"this_property": ["r²SCAN single point with independent-particle optics (6 atoms, 968 k-points, 39 empty bands, spin-polarised): 14 min on 4 vCPUs (AMD EPYC)."]}}